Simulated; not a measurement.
{"step": "H in the O vacancy → the vacancy + H on a nearby anion, in a cell of charge +1", "site": "a vacancy of O", "place": "0.7 Å into the amorphous HfO₂ from interface 2, amorphous In₂O₃ over amorphous HfO₂", "stack": "amorphous HfO₂ on amorphous In₂O₃", "series": ["the reactions of one O vacancy (at O192, a vacancy of O) in a stack of amorphous HfO₂ on amorphous In₂O₃, by the reagent", "the step H in the O vacancy → the vacancy + H on a nearby anion, in a cell of charge +1, at the O vacancy of amorphous HfO₂ in a stack of amorphous HfO₂ on amorphous In₂O₃, by its depth at interface 2, amorphous In₂O₃ over amorphous HfO₂"], "model": "The clean cell has 250 atoms and is 11.0 × 11.0 Å in the plane. It repeats 14 Å of amorphous In₂O₃ and 12 Å of amorphous HfO₂, with no vacuum. The periodic stack has 14 Å of amorphous In₂O₃ and 12 Å of amorphous HfO₂, with two abrupt interfaces and no hydrogen. Both glasses were melted and quenched together, with walls to keep their cations from mixing, on the learned potential NEP89, and then annealed on the learned potential PET-MAD, while a restraint kept the layers from polarising along the normal. This one was chosen from 8 that r²SCAN relaxed, by their energies, gaps, built-in fields and odd coordinations. r²SCAN aged it by keeping whichever of 420 local disturbances lowered it without ordering the glass further, and relaxed its atoms and its period at a fixed area. It is one model of many possible local structures.", "method": "Plane-wave PAW DFT in our DFT code, with waves that fade out about a cutoff of 510 eV and end at 561, the one k-point (¼, ¼, ¼) and 0.01 eV of Gaussian smearing. A model of springs sketched routes for this step, with its possible partners and the sides from which they meet. A learned potential followed those, and proposed 4 routes. The meta-GGA r²SCAN took a single point at each one's top, and relaxed the ends of each, with all atoms free in a fixed lattice. It ran a climbing-image nudged elastic band of five inner images on 3 of them, and the one with about the lowest top is given, with a preference for the named bonds and for low ends. That path dipped under an end, so it was run again from the dip. The screened hybrid HSE06 then relaxed that route's ends and band again. The values in the double range-separated hybrid HISS are single points on HSE06's structures. A charge's periodic images are removed by this study's own solution of Komsa and Pasquarello's model for layered dielectrics. A band edge is the bulk's in the same functional, lined up by the potential in its layer. Every functional's start, top and end were solved with a search for lower electronic states. This is one step at one site of one model, and another mechanism can be lower. The energies have no vibrations, tunnelling or temperature.", "known_errors": "Against 10 measured activation energies of H₂'s reaction with dangling bonds and of the H's loss, with zero-point terms, HSE06 was 0.35 eV off on average (16% of their size). That missed our marks, but beat predicting no change between like cases. The others' mean misses were: HISS 0.36 eV (17%), r²SCAN 0.39 eV (18%). At the Si and Ge of a channel, its barriers counted from H₂ in the gas were on average 0.33 eV too low (21%), and its energies to free an H atom 0.48 eV too high (18%). Some of the measured barriers count from H₂ dissolved in the oxide, which could move that first error by 0.1 eV (6%) either way. Those are all in Si, SiGe, SiC or SiO₂, and no other material's, passivant's or step's energy was checked. In 162 cases drawn at random, a wider search from another seed found a top over 0.1 eV lower in r²SCAN for 11, by up to 1.05 eV (65% of its barrier). In 124 cases, VASP's r²SCAN barrier on the same structures differed by 0.01 eV on average (0.9%).", "notes": ["In HSE06 O77 has left its own site at the end, and lies 0.3 Å from the vacancy's. So the vacancy has moved, and the energies that use the end include that move.", "In HSE06 and r²SCAN an atom over 5 Å away moves by over 0.4 Å between the ends, so the energies may include a change in the stack itself.", "The two paths differ in whether In2–O122, In14–O82, In22–O75, In16–O53 and Hf138–O184 change, so some of the functionals' spread may come from that.", "In HSE06, HISS and r²SCAN the end has two electrons in the stack's own bands, or on atoms further from the site. Its energy then may depend on this thin cell, so no barrier or reaction energy uses it."], "conventions": "The reaction energy is the end's less the start's. Each is this route's own local minimum, with the reactants or the products side by side, and their lowest form can lie well under it. Atoms keep their numbers in the clean stack, but for added ones and the site's own H, which follow those, and z runs across the layers. Each near atom is given in one periodic image, so a bond may cross the cell's edge. An IAO charge is an atom's charge in our DFT code's intrinsic atomic orbitals. This thin cell's gap is wider than the bulk's, so it can hold a carrier on atoms that it would leave in a thick layer.", "bonds_in_HSE06": {"broken": ["In2–O122", "In9–O53", "In10–O77", "In14–O77", "In14–O82", "In16–O184", "In22–O114", "In25–H251", "In33–O182", "In37–O80", "Hf151–H251", "Hf159–H251"], "formed": ["In9–O114", "In10–O75", "In10–O176", "In14–O211", "In22–O240", "In33–O80", "In33–O92", "In35–O101", "O77–Hf159", "O179–H251"]}, "barrier_eV": {"HSE06": 1.91, "HISS": 2.12, "r²SCAN": 1.92}, "agreement_of_the_functionals": {"spread_of_the_barrier": "0.21 eV, or 11% of HSE06's barrier"}, "paths": {"HSE06": {"distance_along_it_angstrom": [0.0, 1.14, 2.32, 3.66, 5.53, 7.41, 9.14], "uncorrected_energy_eV": [0.0, 0.15, 1.93, 1.16, 0.84, -0.15, -0.31], "lengths_angstrom": {"In2–O122": [2.28, 2.33, 2.33, 2.4, 2.48, 2.5, 2.59], "In9–O53": [2.17, 2.18, 2.18, 2.21, 2.18, 2.48, 3.67], "In9–O114": [3.18, 3.19, 3.19, 3.2, 3.29, 3.34, 2.44], "In10–O75": [2.97, 2.76, 2.74, 2.5, 2.47, 2.45, 2.5], "In10–O77": [2.17, 2.2, 2.17, 2.38, 3.27, 4.58, 4.69], "In10–O176": [2.76, 2.44, 2.39, 2.4, 2.34, 2.28, 2.27], "In14–O77": [2.47, 2.48, 2.49, 2.66, 2.44, 3.84, 3.82], "In14–O82": [2.2, 2.18, 2.18, 2.18, 2.24, 2.26, 2.52], "In14–O211": [3.04, 3.02, 3.02, 2.91, 2.78, 2.59, 2.31], "In16–O184": [2.44, 2.79, 2.88, 2.92, 2.96, 2.99, 3.23], "In22–O114": [2.24, 2.23, 2.21, 2.26, 2.28, 2.28, 3.21], "In22–O240": [3.25, 3.28, 3.3, 3.26, 3.12, 3.01, 2.35], "In25–H251": [2.09, 1.95, 2.4, 3.48, 3.79, 3.44, 3.24], "In33–O80": [2.86, 2.79, 2.7, 2.3, 2.4, 2.37, 2.34], "In33–O92": [3.09, 3.14, 3.19, 3.11, 2.41, 2.41, 2.35], "In33–O182": [2.3, 2.32, 2.29, 2.47, 3.09, 2.98, 3.1], "In35–O101": [2.88, 2.85, 2.87, 2.74, 2.44, 2.38, 2.32], "In37–O80": [2.31, 2.35, 2.38, 2.84, 3.06, 3.07, 3.18], "In40–H251": [2.71, 2.58, 2.47, 3.17, 3.37, 2.86, 2.59], "O77–Hf159": [3.92, 4.08, 4.11, 4.0, 3.68, 2.3, 2.29], "Hf151–H251": [2.12, 2.1, 2.45, 2.77, 2.65, 2.68, 2.67], "Hf159–H251": [2.23, 2.76, 3.71, 4.64, 4.8, 4.21, 3.92], "O179–H251": [2.76, 2.52, 1.3, 0.97, 0.99, 0.97, 0.98]}}, "r²SCAN": {"distance_along_it_angstrom": [0.0, 1.09, 2.31, 3.94, 5.4, 7.24, 8.95], "uncorrected_energy_eV": [0.0, 0.16, 1.94, 0.82, 0.81, -0.2, -0.4], "lengths_angstrom": {"In9–O53": [2.17, 2.18, 2.19, 2.19, 2.19, 2.51, 3.78], "In9–O114": [3.14, 3.15, 3.16, 3.17, 3.28, 3.32, 2.48], "In10–O75": [2.94, 2.71, 2.67, 2.52, 2.45, 2.44, 2.47], "In10–O77": [2.19, 2.2, 2.18, 2.44, 3.32, 4.57, 4.7], "In10–O176": [2.68, 2.44, 2.38, 2.51, 2.33, 2.28, 2.27], "In14–O77": [2.45, 2.49, 2.5, 2.57, 2.46, 3.84, 3.82], "In14–O211": [3.0, 2.96, 2.95, 2.88, 2.69, 2.51, 2.33], "In16–O53": [4.22, 4.11, 4.05, 4.04, 3.84, 3.57, 2.47], "In16–O184": [2.38, 2.68, 2.82, 2.92, 2.96, 2.99, 3.24], "In22–O75": [2.49, 2.61, 2.64, 2.63, 2.83, 2.87, 2.94], "In22–O114": [2.26, 2.24, 2.23, 2.29, 2.29, 2.29, 3.16], "In22–O240": [3.23, 3.28, 3.3, 3.19, 3.06, 2.92, 2.34], "In25–H251": [2.09, 1.97, 2.43, 3.7, 3.73, 3.43, 3.25], "In33–O80": [2.8, 2.6, 2.48, 2.36, 2.39, 2.38, 2.31], "In33–O92": [3.08, 3.12, 3.18, 2.84, 2.39, 2.39, 2.34], "In33–O182": [2.31, 2.36, 2.33, 2.66, 3.08, 2.96, 3.11], "In35–O101": [2.71, 2.65, 2.66, 2.48, 2.38, 2.34, 2.3], "In37–O80": [2.33, 2.48, 2.54, 2.85, 3.04, 3.04, 3.19], "In40–H251": [2.73, 2.6, 2.49, 3.33, 3.24, 2.81, 2.57], "O77–Hf159": [3.93, 4.07, 4.11, 3.96, 3.65, 2.27, 2.29], "Hf138–O184": [2.88, 2.51, 2.34, 2.17, 2.13, 2.12, 2.12], "Hf151–H251": [2.11, 2.09, 2.44, 2.68, 2.64, 2.68, 2.66], "Hf159–H251": [2.21, 2.7, 3.72, 4.78, 4.72, 4.17, 3.91], "O179–H251": [2.74, 2.54, 1.29, 1.0, 0.99, 0.97, 0.98]}}}, "hydrogen's_vibrations_in_r²SCAN": {"moving_atoms_with_all_others_held": ["H251"], "harmonic_modes_per_cm": {"start": [894, 1101, 1205], "top": ["1433i", 908, 1040], "end": [745, 892, 3245]}, "zero_point_energy_to_add_eV": {"barrier": {"H": -0.078, "D": -0.055}, "reverse_barrier": {"H": -0.182, "D": -0.129}, "reaction_energy": {"H": 0.104, "D": 0.074}}}, "rates": {"about": "Estimates as (kT/h) exp(−barrier/kT), with any zero-point term above, and with no entropy or tunnelling. They are for atoms that already lie as at that end, so the supply of a reactant isn't in them. A barrier under 0.15 eV has none, nor has a path with no top between its ends, or an end that is held or that lies over a dip. The isotope ratio is from the harmonic partition functions of the modes above. An error of 0.1 eV is a factor of 18 at 125 °C, and of 6 at 400 °C.", "forward at 125 °C": {"log10_per_second": {"HSE06": -10.3, "HISS": -12.9, "r²SCAN": -10.4}, "spread_in_decades": 2.6, "rate_over_that_with_D_for_every_moving_H": 2.0}, "forward at 400 °C": {"log10_per_second": {"HSE06": -0.6, "HISS": -2.1, "r²SCAN": -0.6}, "spread_in_decades": 1.5, "rate_over_that_with_D_for_every_moving_H": 1.6}}, "electrons_in_HSE06": {"gap of amorphous In₂O₃, eV": 2.04, "start": {"iao_charges": {"H251": -0.28, "Hf151": 1.55, "Hf159": 1.54, "In25": 1.12, "In40": 1.2, "O179": -0.76}}, "top": {"iao_charges": {"H251": 0.12, "Hf151": 1.48, "Hf159": 1.54, "In25": 0.79, "In40": 1.18, "O179": -0.77}, "localised orbitals over the valence edge of amorphous In₂O₃": [{"eV": 1.84, "spin": "both", "filling": 1.0, "largest_shares": {"H251": 0.27, "In25": 0.13, "O179": 0.12, "O77": 0.07}}]}, "end": {"iao_charges": {"H251": 0.37, "Hf151": 1.54, "Hf159": 1.58, "In25": 1.15, "In40": 1.21, "O179": -0.74}}}, "ends_in_HSE06": {"start": [{"atom": "H251", "bonds_angstrom": {"In25": 2.085, "Hf151": 2.117, "Hf159": 2.234}, "bond_angles_degrees": [102.3, 106.1, 109.4]}, {"atom": "Hf151", "bonds_angstrom": {"O72": 2.006, "O195": 2.017, "O77": 2.049, "H251": 2.117, "O215": 2.125, "O181": 2.157}}, {"atom": "Hf159", "bonds_angstrom": {"O175": 2.039, "O242": 2.057, "O178": 2.094, "O182": 2.144, "O221": 2.17, "O181": 2.209, "H251": 2.234}}, {"atom": "In25", "bonds_angstrom": {"H251": 2.085, "O63": 2.116, "O77": 2.125, "O53": 2.134, "O80": 2.148, "O182": 2.19}}, {"atom": "In40", "bonds_angstrom": {"O94": 2.115, "O221": 2.12, "O63": 2.163, "O199": 2.177, "O179": 2.298, "O176": 2.324}}, {"atom": "O179", "bonds_angstrom": {"Hf138": 2.015, "Hf148": 2.043, "In40": 2.298}, "bond_angles_degrees": [99.7, 102.6, 131.4]}], "end": [{"atom": "H251", "bonds_angstrom": {"O179": 0.979}}, {"atom": "Hf151", "bonds_angstrom": {"O72": 1.951, "O195": 1.953, "O77": 2.016, "O215": 2.095, "O181": 2.163}}, {"atom": "Hf159", "bonds_angstrom": {"O175": 2.073, "O182": 2.093, "O178": 2.093, "O242": 2.114, "O181": 2.21, "O221": 2.236, "O77": 2.294}}, {"atom": "In25", "bonds_angstrom": {"O53": 2.053, "O63": 2.057, "O80": 2.155, "O77": 2.157, "O182": 2.181}}, {"atom": "In40", "bonds_angstrom": {"O94": 2.092, "O221": 2.128, "O199": 2.141, "O63": 2.154, "O176": 2.257}}, {"atom": "O179", "bonds_angstrom": {"H251": 0.979, "Hf148": 2.121, "Hf138": 2.209}, "bond_angles_degrees": [102.0, 120.2, 122.4]}]}, "near_atoms_in_HSE06_angstrom": {"start": {"H251": [0.07, -1.45, -0.31], "O179": [-0.62, 1.22, -0.38], "In25": [0.2, -2.09, 1.67], "Hf151": [2.02, -0.82, -0.85], "In40": [-2.34, -0.25, 0.0], "O215": [2.4, 0.97, 0.22], "O63": [-1.68, -1.13, 1.87], "O53": [0.62, -0.39, 2.9], "Hf148": [-1.06, 1.78, -2.29], "O77": [2.17, -1.66, 1.01], "Hf138": [-0.14, 2.97, 0.49], "O221": [-2.16, -2.08, -1.05], "O211": [0.03, 2.25, 2.33], "O199": [-2.57, 0.26, -2.1], "In9": [-1.27, 0.66, 2.98], "O181": [1.27, -2.25, -2.28], "O94": [-2.85, 1.28, 1.37], "In14": [2.45, 0.4, 2.33], "O103": [1.0, 2.14, -2.62], "Hf159": [-0.43, -3.34, -1.39], "O182": [0.31, -3.95, 0.53], "O227": [-0.83, 3.77, -1.73], "O81": [-2.96, 2.65, -1.46], "O189": [-1.72, 4.06, 0.88], "O80": [0.11, -3.23, 3.49], "O176": [-4.18, -1.45, 0.77], "O82": [4.39, -0.62, 2.18], "In37": [0.84, -1.51, 4.84], "In10": [4.22, -2.36, 0.98], "In36": [-4.81, 0.45, 1.77], "In35": [1.05, 3.46, 3.72], "O184": [0.98, 4.99, 2.11], "In33": [-1.18, -5.15, 1.81], "O114": [-4.16, -0.52, 3.59], "In16": [1.88, -4.33, 3.64], "O240": [2.38, -3.03, 5.21], "In22": [4.77, -1.06, 4.24], "O101": [-1.32, 5.1, 3.78], "In2": [2.81, 1.07, 5.89], "O92": [-4.01, 4.84, 2.5], "O75": [-5.27, -3.25, 3.39], "O122": [4.92, 0.94, 5.03]}, "top, those over 0.1 Å from the start": {"H251": [0.0, 0.0, 0.0], "O179": [-0.49, 1.16, -0.3], "In25": [0.22, -1.88, 1.47], "Hf151": [2.17, -0.87, -0.75], "In40": [-2.45, -0.34, 0.06], "O215": [2.49, 0.99, 0.26], "O63": [-1.77, -1.11, 1.96], "O77": [2.38, -1.71, 1.12], "Hf138": [-0.06, 3.1, 0.57], "O181": [1.37, -2.35, -1.98], "O182": [0.38, -3.99, 0.47], "O80": [0.12, -3.16, 3.29], "O176": [-4.27, -1.48, 0.82], "O82": [4.43, -0.49, 2.27], "In10": [4.48, -2.25, 1.05], "In36": [-4.79, 0.55, 1.88], "O184": [0.86, 4.76, 1.89], "In16": [1.89, -4.17, 3.61], "O240": [2.31, -2.95, 5.23], "In22": [4.76, -0.95, 4.32], "In2": [2.74, 1.12, 5.94], "O75": [-5.3, -3.27, 3.29], "O122": [4.94, 1.01, 5.19]}, "end, those over 0.1 Å from the start": {"H251": [-0.07, 0.36, -0.13], "In25": [-0.16, -2.36, 1.62], "Hf151": [2.1, -0.96, -0.96], "In40": [-2.56, -0.33, 0.0], "O215": [2.35, 0.75, 0.23], "O63": [-1.69, -1.0, 1.85], "O53": [1.27, -1.38, 2.73], "O77": [0.26, -1.41, -0.27], "Hf138": [-0.04, 3.12, 0.61], "O211": [0.08, 1.88, 2.3], "In9": [-1.69, 0.77, 2.98], "O181": [1.37, -2.36, -2.44], "O94": [-3.02, 1.27, 1.27], "In14": [2.05, 0.66, 2.38], "Hf159": [-0.31, -3.33, -1.39], "O182": [0.66, -3.94, 0.37], "O227": [-0.72, 3.69, -1.6], "O81": [-2.87, 2.6, -1.49], "O189": [-1.77, 3.94, 0.94], "O80": [-0.27, -3.74, 3.27], "O176": [-4.32, -1.46, 0.85], "O82": [4.21, -0.64, 2.3], "In37": [0.81, -1.26, 4.94], "In10": [4.63, -2.36, 1.15], "In36": [-4.99, 0.51, 1.93], "In35": [0.84, 3.7, 3.76], "O184": [0.7, 4.7, 1.82], "In33": [-1.51, -5.32, 2.09], "O114": [-3.84, -0.28, 3.49], "In16": [1.86, -3.81, 3.53], "O240": [2.56, -2.55, 5.07], "In22": [4.15, -0.96, 4.38], "O101": [-1.21, 4.76, 3.98], "In2": [2.61, 1.39, 6.14], "O92": [-3.73, 5.0, 2.49], "O75": [-5.25, -3.24, 3.2], "O122": [4.82, 0.99, 4.84]}}, "other_routes_in_r²SCAN": ["Its top lies 0.02 eV over the given one's.", "Its top lies 0.16 eV over the given one's."], "run_times": ["r²SCAN relaxation in our DFT code (250 atoms): 114 s on 16 vCPUs (AMD EPYC).", "r²SCAN single point with a search for lower states in our DFT code, 4 runs (250 atoms): 163 to 355 s each on 32 vCPUs (AMD EPYC, Intel Xeon).", "sketches of the reaction's routes from a model of springs: 6 s on 2 vCPUs (AMD EPYC).", "searches for saddles and their ends with a learned potential, and not DFT (250 atoms): 89 s on one shared H100.", "r²SCAN single point in our DFT code, 4 runs (250 atoms): 61 to 103 s each on 16 vCPUs (AMD EPYC, Intel Xeon).", "r²SCAN relaxation of a reaction's end in our DFT code, 10 runs (250 atoms): 102 to 669 s each on 16 vCPUs (AMD EPYC, Intel Xeon).", "r²SCAN elastic band in our DFT code, 4 runs (250 atoms): 845 to 1,959 s each on 32 vCPUs (AMD EPYC, Intel Xeon).", "HSE06 relaxation in our DFT code (250 atoms): 29 s on one H200.", "HSE06 single point with a search for lower states in our DFT code, 4 runs (250 atoms): 55 to 65 s each on one H200.", "HSE06 relaxation of a reaction's end in our DFT code, 2 runs (250 atoms): 19 to 20 s each on one H200.", "HSE06 elastic band in our DFT code (250 atoms): 192 s on one H200.", "HISS single point with a search for lower states in our DFT code, 4 runs (250 atoms): 74 to 93 s each on one H200.", "r²SCAN displacements of hydrogen in our DFT code, 3 runs (250 atoms): 230 to 329 s each on 16 vCPUs (AMD EPYC, Intel Xeon)."]}